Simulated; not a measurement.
{"formula": "Lu2Mn2O7", "space_group": "Fd-3m", "property": "lattice thermal conductivity", "of": {"temperature_K": 600}, "method": {"name": "the phonons' Boltzmann equation with three-phonon, four-phonon and isotope scattering but none by spins, and wave-like tunnelling between branches, on forces from r²SCAN+U", "program": "The DFT code, phono3py 4.13 and FourPhonon 1.3, with our own scripts for the force constants", "known_error": "In our test of r²SCAN near 300 K on 7 crystals with such strongly damped phonons, it was typically a factor of 1.4 from the measured value, and mostly too low. None of those was a metal or a magnet, or held hydrogen."}, "notes": ["The crystal is taken as perfectly ordered, and any mixing of its elements on one kind of site, as in a solid solution, would usually lower the conductivity, and greatly if their masses differ widely.", "The conductivity is a mean over directions, for the perfect lattice as it is at 0 K, whether or not that survives to this temperature.", "The force constants were fitted to the forces in 32 randomly displaced supercells, with Born charges found by perturbation theory with PBEsol+U, on the crystal as relaxed in that, with a U of 3.9 eV on Mn.", "The forces are those of the ferromagnetic state that was calculated, at 0 K. Heat that the spins carry is left out, and so is their scattering of phonons. That scattering would lower the lattice's part, above all where the spins are disordered. In our test at 300 K, MnF₂, MnO and MnTe, and NiO and Fe₂O₃ with a U, came out at 0.7 to 1.4 times their measured conductivities, but Cr₂O₃ at 3.4 times.", "The strongest bonds set the cubic forces' share, which says little of a loosely held atom.", "The carriers' medians are weighted by the heat that each mode carries, and that of the free path needn't be the product of the other two. These medians follow whichever modes still carry the heat, so more scattering can raise them.", "Branches are counted from the lowest at each wavevector.", "The phonons' mesh has 343 wavevectors, and a listed mode's share of the heat is that of all its equivalent wavevectors together. The modes nearest Γ also stand for the longer waves that the mesh misses, so their shares, and those of the lowest frequencies, depend on the mesh. The four-phonon rates are sampled at random, so the lifetime and share of a mode that is scattered mostly that way can be far off.", "Tunnelling between branches is in the conductivity, and is left out of the shares of the heat and of the medians.", "The heat capacity and the diffusivity too are the vibrations' alone.", "Wavevectors q are in the reciprocal axes of the conventional cell.", "The remaining notes are on the crystal's structure and ground state.", "In our tests on oxides, the gap in r²SCAN with a U missed measured ones by 0.5 eV on average, and was about as often too wide as too narrow.", "r²SCAN+U can choose the wrong magnetic order, or give one to a crystal that really has none."], "caution": "Some of these results are doubtful; see the notes after them.", "structure": {"origin_choice": 2, "cell": {"a": 9.811}, "sites": [["Lu", "16c", 0, 0, 0], ["Mn", "16d", 0.5, 0.5, 0.5], ["O", "8a", 0.125, 0.125, 0.125], ["O", "48f", 0.4195, 0.125, 0.125]], "relaxed_in": "r²SCAN+U (U = 1.7 eV on Mn)", "starting_structure": "a calculated one from the Materials Project"}, "values": {"conductivity_W_per_m_K": 2.4, "isotopically_pure_conductivity_W_per_m_K": 2.4, "conductivity_in_100_nm_grains_W_per_m_K": 2.0, "frequency_below_which_heat_is_carried_in_100_nm_grains_cm-1": {"50%": 79, "90%": 432}, "percent_of_heat_by_the_lowest_three_branches_in_100_nm_grains": 25, "lattice_thermal_diffusivity_mm2_per_s": 0.66, "isochoric_heat_capacity_MJ_per_m3_K": 3.55, "heat_carriers": {"median_free_path_nm": 17, "median_speed_km_per_s": 3.4, "median_lifetime_ps": 4.9, "percent_of_heat_capacity_that_carries_half_the_heat": 0.2}, "frequency_below_which_heat_is_carried_cm-1": {"50%": 63, "90%": 360}, "percent_of_heat_by_frequency_cm-1": {"0 to 50": 26, "50 to 100": 44, "100 to 150": 2, "150 to 200": 7, "200 to 250": 6, "250 to 300": 2, "300 to 350": 3, "350 to 400": 2, "400 to 450": 1, "450 to 500": 2, "over 500": 5}, "percent_of_heat_by_branch": {"1": 13, "2": 15, "3": 1, "4": 2, "5": 2, "6": 34, "7 to 66": 33}, "modes_that_carry_the_most_heat": [{"branch": 6, "at": "q = (1/7, 1/7, 1/7)", "equivalent_wavevectors": 8, "frequency_cm-1": 56, "speed_km_per_s": 6.1, "lifetime_ps": 9.8, "percent_of_heat": 16.8}, {"branch": 6, "at": "q = (2/7, 0, 0)", "equivalent_wavevectors": 6, "frequency_cm-1": 63, "speed_km_per_s": 5.7, "lifetime_ps": 12, "percent_of_heat": 12.1}, {"branch": 1, "at": "q = (1/7, 1/7, 1/7)", "equivalent_wavevectors": 8, "frequency_cm-1": 32, "speed_km_per_s": 3.5, "lifetime_ps": 17, "percent_of_heat": 9.5}, {"branch": 2, "at": "q = (1/7, 1/7, 1/7)", "equivalent_wavevectors": 8, "frequency_cm-1": 32, "speed_km_per_s": 3.5, "lifetime_ps": 17, "percent_of_heat": 9.5}, {"branch": 6, "at": "q = (2/7, 2/7, 0)", "equivalent_wavevectors": 12, "frequency_cm-1": 85, "speed_km_per_s": 4.7, "lifetime_ps": 3.9, "percent_of_heat": 4.5}, {"branch": 2, "at": "q = (2/7, 2/7, 0)", "equivalent_wavevectors": 12, "frequency_cm-1": 50, "speed_km_per_s": 2.9, "lifetime_ps": 5.2, "percent_of_heat": 2.4}, {"branch": 7, "at": "q = (3/7, 1/7, 1/7)", "equivalent_wavevectors": 24, "frequency_cm-1": 94, "speed_km_per_s": 3.7, "lifetime_ps": 1.5, "percent_of_heat": 1.9}, {"branch": 2, "at": "q = (2/7, 0, 0)", "equivalent_wavevectors": 6, "frequency_cm-1": 37, "speed_km_per_s": 3.4, "lifetime_ps": 4.8, "percent_of_heat": 1.8}], "heat_capacity_weighted_anharmonic_linewidth_percent_of_frequency": 6.7, "cubic_forces_at_classical_thermal_displacements_percent_of_harmonic": 18, "four_phonon_percent_of_heat_carrying_phonons_scattering": 25, "tunnelling_percent_of_conductivity": 32}, "ground_state": {"method": "r²SCAN+U", "program": "dft", "energy_above_hull_meV_per_atom": 0, "magnetic_order": "ferromagnetic"}, "notes_on_the_results": {"notes": ["The conductivity would be 30% higher without four-phonon scattering, and unchanged in the relaxation-time approximation.", "Our own correction for the longest sound waves, which phono3py's mesh samples poorly, gives 15% of the conductivity.", "The grains' walls are taken to scatter every phonon. The conductivity in grains includes 0.76 W/(m K) of tunnelling, which was calculated again with the walls' scattering added to the modes' widths.", "Tunnelling isn't calculated again for the mean values without four-phonon scattering and with one isotope of each element, but is held at 0.76 W/(m K).", "By the fitted force constants, the lowest optical mode at Γ is 49 cm⁻¹, with 100% of its kinetic energy on Lu; and the lowest mode of the waves that double the cell, at L, is 49 cm⁻¹, moving the atoms mostly across the wavevector, with 100% of its kinetic energy on Lu. A mode can be low because its atoms are heavy, so these shares needn't show which atom is held most loosely.", "At 600 K its phonons are strongly damped. Heat then also shifts their frequencies, which is left out, and can change the value by a third or more.", "A separate calculation of its harmonic spectrum, by frozen waves, found no imaginary mode at its own wavevectors."]}, "run_times": {"this_property": ["Drawing of randomly displaced supercells: 1 s on 4 vCPUs (AMD EPYC).", "r²SCAN+U single point, 36 runs (spin-polarised): from 26 s (66 atoms, 9 k-points) to 7.2 min (110 atoms, 12 k-points) on 16 vCPUs, summing to 52 min.", "PBEsol+U single point, 2 runs (22 atoms, spin-polarised): 13 s (4×4×4 k-mesh) and 22 s (6×6×6 k-mesh) on 4 vCPUs (AMD EPYC).", "PBEsol+U relaxation (22 atoms, 4×4×4 k-mesh, spin-polarised, 5 steps): 23 s on 4 vCPUs (AMD EPYC).", "PBEsol+U single point with band energies (22 atoms, 6×6×6 k-mesh, bands at 20 k-points, spin-polarised): 11 s on 16 vCPUs (AMD EPYC).", "PBEsol+U single point with band energies (22 atoms, 6×6×6 k-mesh, bands at 5 k-points, spin-polarised): 29 s on 4 vCPUs (Intel Xeon).", "PBEsol+U DFPT permittivity and Born charges with their ground state (22 atoms, 5×5×5 k-mesh, further k-points of its own for the field's response, spin-polarised): 40 s on 16 vCPUs (AMD EPYC).", "phono3py and FourPhonon, phonon Boltzmann transport with three-phonon scattering and randomly sampled four-phonon processes, after a fit of force constants to given forces (22 atoms, 343 three-phonon q-points): 99 s on 16 vCPUs (AMD EPYC).", "Together these used 15 vCPU-hours."]}}